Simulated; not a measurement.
{"formula": "SbSCl9", "space_group": "C2/m", "property": "refractive index and optical absorption", "method": {"name": "r²SCAN+rVV10 by independent particles, moved to HSE06's gap, without excitons, local fields, phonons or spin–orbit coupling", "program": "dft", "known_error": "In our tests on three crystals of molecules or rare-gas atoms the refractive index was 6 to 9% too high, partly because their relaxed cells are denser than the measured ones."}, "notes": ["If p, d or f levels of Sb form a band edge, spin–orbit coupling mixes them, which can brighten a weak or forbidden transition, though not one that parity forbids.", "The onsets rest on HSE06's gap, which is too narrow in such crystals, and leave out excitons, which lower a real edge and so take back much of that error, or reverse it. In our two tests, that gap lay 0.3 and 0.4 eV above the measured edge of absorption.", "The remaining notes are on the crystal's structure and ground state.", "In a crystal of molecules, the gap in r²SCAN+rVV10 was typically 35 to 45% narrower than by G₀W₀ in our tests."], "structure": {"cell": {"a": 12.341, "b": 7.74, "c": 13.788, "beta": 108.19}, "sites": [["Sb", "2a", 0, 0, 0], ["Sb", "2d", 0, 0.5, 0.5], ["S", "4i", 0.1513, 0, 0.7173], ["Cl", "4g", 0, 0.3042, 0], ["Cl", "4i", 0.0358, 0, 0.1821], ["Cl", "4i", 0.2031, 0, 0.0314], ["Cl", "4i", 0.2123, 0, 0.5989], ["Cl", "4i", 0.3005, 0, 0.409], ["Cl", "8j", 0.0318, 0.281, 0.3889], ["Cl", "8j", 0.2303, 0.1997, 0.8019]], "relaxed_in": "r²SCAN+rVV10", "starting_structure": "a calculated one from the Materials Project"}, "values": {"refractive_index_at_long_wavelengths": 1.89, "electronic_permittivity": 3.59, "refractive_index_at_589_nm": 1.96, "refractive_index_at_589_nm_by_polarisation": {"perpendicular to the bc plane": 1.86, "along b": 2.01, "along c": 2.01}, "birefringence_at_long_wavelengths": 0.129, "birefringence_at_589_nm": 0.151, "abbe_number": 16, "onset_of_direct_absorption_at_1_per_μm_eV": 3.44, "onset_above_band_gap_eV": 0.49, "onset_of_direct_absorption_at_10_per_μm_eV": 3.97, "direct_absorption_at_589_nm_per_μm": 0, "efficiency_of_an_ideal_solar_cell_0.5_μm_thick_by_direct_absorption_percent": 1.7}, "ground_state": {"method": "r²SCAN+rVV10", "program": "dft", "energy_above_hull_meV_per_atom": 0, "magnetic_order": "none"}, "notes_on_the_results": {"notes": ["Every transition is moved up by 0.89 eV, which makes the least direct gap 2.95 eV, as in HSE06. That is also its band gap.", "The transition across r²SCAN+rVV10's least direct gap, at Γ, is forbidden or nearly so: its Kane energy 2|p|²/m is under 0.01 eV. The first transition at that point whose mean Kane energy is 1 eV or more lies 1.66 eV higher.", "Direct absorption that is under 1 per μm, but can still matter in a thick piece, begins at the least direct gap of 2.95 eV.", "The polarisations' onsets lie close together: their spread, from where one reaches 1 per μm to where all do, is 0.07 eV.", "Up to 10 eV, the mean ε₂, smoothed by 0.1 eV, has peaks of 3.9 at 4.7 eV, 4.6 at 7.4 eV and 3.5 at 9.1 eV.", "Sunlight (AM1.5G) offers 2.1 mA/cm² above the band gap of 2.95 eV, of which a film 500 nm thick on a mirror, with no reflection at its front, absorbs 0.7. With only the radiative loss of a perfect absorber with that gap, a film's efficiency would be 1.7%."]}, "run_times": {"this_property": ["HSE06 single point with band energies (22 atoms, 18 k-points, bands at 4 k-points): 29 s on 32 vCPUs (AMD EPYC).", "r²SCAN+rVV10 single point with independent-particle optics (22 atoms, 30 k-points, 195 bands, k·p interpolation between the k-points): 18 s on 16 vCPUs (AMD EPYC).", "r²SCAN+rVV10 single point with independent-particle optics (22 atoms, 30 k-points, 1 k-point for the optics, 41 empty bands): 20 s on 16 vCPUs (AMD EPYC).", "Together these used 26 vCPU-minutes."]}}